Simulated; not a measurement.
{"formula": "PbNiPdO4", "space_group": "Imma", "property": "effective masses", "method": {"name": "r²SCAN+U without spin–orbit coupling or phonons, as the bare bands' conductivity masses, averaged over each edge's carriers at 300 K", "program": "The DFT code and BoltzTraP2 26.3.1", "known_error": "We have no test on magnets, whose masses depend strongly on the functional and the U."}, "notes": ["A carrier's mass is the harmonic mean over directions.", "The distance to the next band is the least at one k-point, among the states within 0.1 eV of the edge.", "Spin–orbit coupling on its heavy atoms can change the masses markedly.", "The moments are held in their order, which a real crystal may have lost at 300 K. Another order, even of nearly the same energy, can halve or double a heavy mass.", "These masses can depend strongly on the U, and with the same U two codes differed by a quarter in one of our tests. Real carriers in such a crystal may hop as small polarons, which are left out.", "The remaining notes are on the crystal's structure and ground state.", "In our tests on oxides of divalent Mn or Ni, the gap in r²SCAN with a U was mostly too narrow, by up to 1.8 eV.", "r²SCAN+U can choose the wrong magnetic order, or give one to a crystal that really has none."], "caution": "Some of these results are doubtful; see the notes after them.", "structure": {"cell": {"a": 6.232, "b": 6.722, "c": 8.675}, "sites": [["Pb", "4e", 0, 0.25, 0.6363], ["Ni", "4a", 0, 0, 0], ["Pd", "4c", 0.25, 0.25, 0.25], ["O", "8h", 0, 0.0579, 0.2376], ["O", "8i", 0.215, 0.25, 0.0179]], "relaxed_in": "r²SCAN+U (U = 2.4 eV on Ni)", "starting_structure": "a calculated one from the Alexandria database"}, "values": {"electron_mass_mₑ": 0.83, "electron_masses_by_direction_mₑ": {"in the ab plane": 1.0, "along c": 0.59}, "electron_density_of_states_mass_mₑ": 0.84, "effective_density_of_conduction_states_at_300_K_per_cm3": 1.9e+19, "distance_to_the_next_conduction_band_of_its_spin_eV": 0.07, "hole_mass_mₑ": 0.75, "hole_masses_by_direction_mₑ": {"along b": 0.4, "along c": 1.1, "along a": 1.8}, "hole_density_of_states_mass_mₑ": 2.1, "effective_density_of_valence_states_at_300_K_per_cm3": 7.8e+19, "distance_to_the_next_valence_band_of_its_spin_eV": 0.0}, "ground_state": {"method": "r²SCAN+U", "program": "dft", "energy_above_hull_meV_per_atom": 57, "magnetic_order": "antiferromagnetic"}, "notes_on_the_results": {"notes": ["Two bands of one spin meet at the valence top, to within 5 meV.", "The gap of these bands, 0.45 eV, is well under HSE06's, 0.90, but HSE06 can overstate the gaps of such compounds, so either may be the nearer.", "The real crystal may be a metal, without these band edges.", "The magnetic cell is twice as large as the crystal's primitive cell. That folds the bands, so the next band can be the same one, brought from another wavevector.", "The remaining notes are on the crystal's structure and ground state.", "The ground state's band edges weren't searched for again with spin–orbit coupling, so its gap with that may be too wide."]}, "run_times": {"this_property": ["r²SCAN+U single point with band energies, 6 runs (28 atoms, 96 k-points, spin-polarised): from 28 s (bands at 36 k-points) to 2.3 min (bands at 247 k-points) on 16 vCPUs (Intel Xeon), summing to 9.2 min.", "BoltzTraP2, band interpolation and Boltzmann transport (28 atoms, 12 bands, 539 irreducible k-points): 14 s on 4 vCPUs (AMD EPYC).", "Together these used 2.5 vCPU-hours."]}}